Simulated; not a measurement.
{"formula": "Cd2GeSiAs4", "space_group": "I-4", "property": "Seebeck coefficient against doping and temperature", "of": {"carriers": "electrons"}, "method": {"name": "Boltzmann equation at a constant relaxation time, on r²SCAN's bands with spin–orbit coupling and without rVV10", "program": "The DFT code and BoltzTraP2 26.3.1", "known_error": "In our tests on 18 doped crystals with gaps under 1 eV in r²SCAN, it missed 76 measured coefficients by 24 μV/K in the median, and nine in ten by under 100."}, "notes": ["BoltzTraP2 interpolated the bands from 227 k-points that symmetry leaves distinct, and misses further points near the edges by about 2 meV.", "Each mass is that of one parabolic band with as many electrons and the same conductivity or Seebeck coefficient. Those are of the electrons alone, and count the undoped crystal's own among them.", "The values without an axis are for grains of all orientations side by side.", "While one sign of carrier conducts, the coefficient depends on how the relaxation time changes with energy, and not on its length. The second set of values has scattering in proportion to the density of states, which in doped crystals missed measurements by more, nearly always falling short, and sometimes had the wrong sign.", "Doping only moves the Fermi level in the static crystal's bands, which is crude at 10²¹ per cm³. Phonon drag and polarons are left out, and whether the crystal can be so doped or so heated isn't calculated."], "caution": "Some of these results are doubtful; see the notes after them.", "values": {"net_doping_per_cm3": [1e+18, 1e+19, 1e+20, 1e+21], "seebeck_coefficient_microvolt_per_K": {"300 K": [-146, -46, -51, null], "600 K": [-237, -107, -93, null], "900 K": [-310, -181, -133, null]}, "seebeck_coefficient_with_scattering_by_density_of_states_microvolt_per_K": {"300 K": [-95, -10, 10, null], "600 K": [-167, -26, 49, null], "900 K": [-222, -61, 46, null]}, "seebeck_coefficient_by_axis_microvolt_per_K": {"a": {"300 K": [-147, -47, -53, null], "600 K": [-239, -109, -97, null], "900 K": [-314, -186, -138, null]}, "c": {"300 K": [-144, -44, -47, null], "600 K": [-233, -102, -86, null], "900 K": [-302, -172, -123, null]}}, "conductivity_over_relaxation_time_1e18_per_ohm_m_s": {"300 K": [0.42, 2.9, 14, null], "600 K": [0.36, 2.7, 13, null], "900 K": [0.3, 2.2, 12, null]}, "conductivity_over_relaxation_time_by_axis_1e18_per_ohm_m_s": {"a": {"300 K": [0.39, 2.9, 14, null], "600 K": [0.34, 2.6, 13, null], "900 K": [0.29, 2.2, 12, null]}, "c": {"300 K": [0.46, 3.1, 14, null], "600 K": [0.39, 2.8, 13, null], "900 K": [0.32, 2.3, 12, null]}}, "undoped_seebeck_coefficient_microvolt_per_K": {"600 K": -364, "900 K": -250}, "undoped_seebeck_coefficient_with_scattering_by_density_of_states_microvolt_per_K": {"600 K": -516, "900 K": -334}, "undoped_seebeck_coefficient_by_axis_microvolt_per_K": {"a": {"600 K": -379, "900 K": -256}, "c": {"600 K": -339, "900 K": -239}}, "undoped_conductivity_over_relaxation_time_1e18_per_ohm_m_s": {"600 K": 0.0058, "900 K": 0.086}, "undoped_conductivity_over_relaxation_time_by_axis_1e18_per_ohm_m_s": {"a": {"600 K": 0.0054, "900 K": 0.083}, "c": {"600 K": 0.0065, "900 K": 0.093}}, "undoped_carriers_of_each_sign_per_cm3": {"600 K": 1.3e+16, "900 K": 2.5e+17}, "fermi_level_above_the_conduction_band_bottom_eV": {"300 K": [0.05, 0.23, 0.47, null], "600 K": [0.01, 0.2, 0.45, null], "900 K": [-0.07, 0.14, 0.41, null]}, "conductivity_mass_in_electron_masses": {"300 K": [0.068, 0.096, 0.2, null], "600 K": [0.079, 0.11, 0.21, null], "900 K": [0.1, 0.13, 0.23, null]}, "seebeck_mass_in_electron_masses": {"300 K": [0.059, 0.072, 0.37, null], "600 K": [0.066, 0.09, 0.36, null], "900 K": [0.091, 0.13, 0.37, null]}, "highest_power_factor_over_relaxation_time_1e10_W_per_m_K2_s": {"300 K": 3.7, "600 K": 13, "900 K": 27}, "doping_at_that_power_factor_per_cm3": {"300 K": 1e+20, "600 K": 2e+20, "900 K": 2e+20}, "seebeck_coefficient_at_that_power_factor_microvolt_per_K": {"300 K": -47, "600 K": -85, "900 K": -116}, "with_a_coefficient_of_at_least_100_microvolt_per_K": {"highest_power_factor_over_relaxation_time_1e10_W_per_m_K2_s": {"300 K": 0.89, "600 K": 3.4}, "doping_at_that_power_factor_per_cm3": {"300 K": 1e+18, "600 K": 1e+19}, "seebeck_coefficient_at_that_power_factor_microvolt_per_K": {"300 K": -136, "600 K": -100}}, "gap_of_these_bands_eV": 0.62}, "structure": {"cell": {"a": 5.927, "c": 11.061}, "sites": [["Cd", "2a", 0, 0, 0], ["Cd", "2c", 0, 0.5, 0.25], ["Ge", "2b", 0, 0, 0.5], ["Si", "2d", 0, 0.5, 0.75], ["As", "8g", 0.2158, 0.2557, 0.6278]], "relaxed_in": "r²SCAN+rVV10", "starting_structure": "a calculated one from the Open Quantum Materials Database"}, "ground_state": {"method": "r²SCAN+rVV10", "program": "dft", "energy_above_hull_meV_per_atom": 0, "magnetic_order": "none"}, "notes_on_the_results": {"notes": ["The undoped crystal's own electrons and holes change the coefficient by 10 μV/K or more up to 10¹⁸ per cm³ at 900 K, and the second set's often at heavier doping and lower temperature too. Those values hang on the gap, and on giving electrons and holes the same relaxation time. r²SCAN usually makes a gap too narrow. HSE06 gives these bands a gap of 1.01 eV.", "The bands have a gap of 0.62 eV, against a gap of 0.66 eV without spin–orbit coupling.", "Within 0.3 eV of their bottom, the conduction bands have minima at Γ (one valley).", "The undoped values hang on the gap, and the coefficient above all on the assumption that electrons and holes have the same relaxation time. At 600 K they hold only for a perfect crystal, since a real one's defects can outnumber so few carriers. At 300 K the gap is too wide for the sums to give them.", "A null Seebeck coefficient at one doping is where the Fermi level would lie over 0.5 eV beyond the gap, which wasn't calculated.", "The highest power factor is sought among the dopings of 10¹⁷ to 10²¹ per cm³ that give the coefficient the carriers' own sign, and leave the Fermi level within 0.5 eV of the gap. At 300, 600 and 900 K it is still rising at one of those limits. At 300 and 600 K its coefficient is under 100 μV/K in size, so the carriers' own conduction of heat would leave a poor thermoelectric.", "The remaining notes are on the crystal's structure and ground state.", "At its size, the gap in r²SCAN+rVV10 is typically 20 to 40% too narrow, by our tests, and can be under half the real one."]}, "run_times": {"this_property": ["r²SCAN single point, 2 runs (8 atoms): 8 s (4×4×4 k-mesh) and 16 s (200 k-points) on 4 vCPUs (AMD EPYC).", "r²SCAN single point with band energies, 2 runs (8 atoms, 128 k-points): 13 s (bands at 3 k-points) and 30 s (bands at 97 k-points) on 4 vCPUs (AMD EPYC).", "r²SCAN+SOC single point with band energies, 4 runs (8 atoms, 5×5×5 k-mesh): from 17 s (bands at 21 k-points) to 45 s (bands at 106 k-points) on 16 vCPUs (AMD EPYC), summing to 2.0 min.", "BoltzTraP2, band interpolation and Boltzmann transport (8 atoms, 10 bands, 227 irreducible k-points): 12 s on 4 vCPUs (AMD EPYC).", "BoltzTraP2, band interpolation and search for valleys (8 atoms, 10 bands, 227 irreducible k-points): 11 s on 4 vCPUs (AMD EPYC).", "Together these used 39 vCPU-minutes."]}}